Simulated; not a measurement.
{"fragment": "CH3OH", "formula": "CH4O", "face": "NiSi₂(111)", "about": "Part of a network of reactions for the thermal atomic layer deposition of NiSi2 on itself. The slab was cut from the crystal at rev-vdW-DF2's lattice (a = 5.437 Å), and is 10.9 Å thick, with its lowest 50% of atoms held and Si outermost. In rev-vdW-DF2 it had the lowest surface energy of 18 endings of 9 low-index faces that aren't polar, each in its smallest cell, at chemical potentials midway between those of the film's equilibria with its two neighbouring solids. In rev-vdW-DF2's tests of this slab with Cl, CO and an adatom, a finer k-mesh than the energies' moved an energy of adsorption by up to 0.02 eV (2.5%), a wider cell (where the site was the same) by 0.009 eV (1.1%), and more held layers by 0.01 eV (1.2%), where the percentages are of those energies' mean size.", "method": "Plane-wave PAW DFT. rev-vdW-DF2 made the structures and vibrations, from starts that learned potentials proposed, and r²SCAN+rVV10, optB88-vdW and RPBE are single points on those structures. optB88-vdW is close kin to rev-vdW-DF2, so their agreement shows little, and RPBE has no dispersion, so it binds large fragments too weakly. A star marks what is adsorbed. Each fragment is alone in its cell on a clean face, where a film that grows is crowded and rough. Energies are electronic, with no zero-point energy unless they say so. The slab is Ni36Si72, with its lowest 54 atoms held, in a cell of 1.15 nm² by 27.5 Å, with a dipole correction. Its k-mesh is 2×2 shifted for structures and 3×3 shifted for energies, which are extrapolated from a Gaussian smearing of 0.2 eV. Each energy had a search for lower electronic states. rev-vdW-DF2's also tested for a magnet, and the other methods have spin only where it found one. Free molecules and solids were relaxed in rev-vdW-DF2 too, in cells and meshes of their own, and each method has one cutoff for them and the slab. Atoms count as bonded within 1.22 times the sum of their covalent radii plus 0.1 Å, and hollows of different stacking aren't told apart. Wavenumbers are with the slab held still, so by the reduced mass the stretch of a bond to one of its atoms is too low, by up to about half where that atom is much the lighter.", "search": "The learned potential PET-MAD relaxed 40 starts, which were made by docking it at random sites. It then tried 16 changes to the lowest. Another learned potential relaxed 96 more starts. DFT relaxed 5 of the proposed structures.", "known_errors": ["Against 9 binding energies of H, O and small molecules on Ru, Rh and Ir, derived from measurements, the mean absolute error was 0.33 eV (29% of the mean size) in rev-vdW-DF2, 0.49 (43%) in r²SCAN+rVV10, 0.33 (29%) in optB88-vdW and 0.29 (25%) in RPBE. In rev-vdW-DF2, all of them were too strong. RPBE's error is mostly that of NH₃ and two alkanes, which it binds too weakly or not at all. In rev-vdW-DF2, 7 differences between them of over 0.2 eV (0.61 on average) were 25% off, and 100% had the right sign. So rev-vdW-DF2 missed our pass mark (0.2 eV and 25%, with differences under 50% off and 85% right in sign). Trends between faces are barely tested. No measured case had a halogen, a precursor or a large ligand, or was on Mo or a compound.", "A random 75 early fragments were searched again, about three times as hard and from another seed. In rev-vdW-DF2 that found a state over 0.1 eV lower (3% of a mean formation energy) in 6 of them, by at most 0.8 eV. The larger ones among them had had about 50 to 65 starts on PET-MAD, where later ones have 112."], "adsorption_energy_eV": {"reaction": "CH3OH(g) → CH3OH*", "rev-vdW-DF2": -0.48, "r²SCAN+rVV10": -0.6, "optB88-vdW": -0.49, "RPBE": 0.02, "range": "0.62 eV, 156% of their mean size (0.12 eV without RPBE)", "signs": "too near zero to tell"}, "formation_energy_eV": {"reaction": "CH4(g) + H2O(g) → CH3OH* + H2(g)", "rev-vdW-DF2": 0.7, "r²SCAN+rVV10": 0.68, "optB88-vdW": 0.66, "RPBE": 1.31, "range": "0.65 eV, 78% of their mean size (0.04 eV without RPBE)", "signs": "agree"}, "desorption": {"about": "Whole, by detailed balance with an ideal gas, assuming that every collision sticks with no barrier, on 15 sites a nm². It may react sooner. The adsorbate's atoms vibrate harmonically on a rigid slab, with imaginary modes and those under 50 cm⁻¹ raised to that, which understates the entropy of what is loosely bound.", "°C": [200, 300, 400], "rev-vdW-DF2_zero_point_change_on_adsorbing_eV": 0.05, "free_energy_of_adsorption_at_10_Pa_eV": {"rev-vdW-DF2": [0.7, 0.93, 1.16], "r²SCAN+rVV10": [0.58, 0.82, 1.04], "optB88-vdW": [0.69, 0.92, 1.15]}, "log10_rate_constant_per_s": {"rev-vdW-DF2": [11.6, 12.3, 12.8], "r²SCAN+rVV10": [10.4, 11.3, 11.9], "optB88-vdW": [11.5, 12.2, 12.7], "range": [1.2, 1.0, 0.9]}, "unbound_at_this_structure_or_too_weakly_bound_for_a_rate_in": ["RPBE"]}, "in_rev-vdW-DF2": {"bonded": "O to 1 Si", "bonds_to_the_slab_Å": {"O5–Si(s)": [1.99]}, "own_bonds_Å": {"C1–H2": 1.09, "C1–H3": 1.1, "C1–H4": 1.1, "C1–O5": 1.47, "O5–H6": 0.99}, "bader_charge_e": -0.05, "bader_charges_e": {"C1": 0.4, "H2": 0.04, "H3": 0.06, "H4": 0.05, "O5": -1.18, "H6": 0.57}, "work_function_eV": {"clean": 4.74, "with_it": 3.86}, "largest_move_of_a_slab_atom_Å": 0.07, "wavenumbers_cm-1": "56 72 100 147 164 248 578 906 1038 1125 1270 1406 1434 1438 2963 3054 3071 3392", "structure_Å": "C1 0.00 0.00 2.84; H2 -0.43 0.05 3.85; H3 0.54 -0.94 2.70; H4 0.66 0.85 2.63; O5 -1.11 -0.03 1.88; H6 -1.67 0.78 1.93; Si(s) -0.78 -0.31 -0.07"}, "run_times": ["a search for a fragment's poses with the learned potential PET-MAD (114 atoms): 486 s on 16 vCPUs (AMD EPYC).", "relaxations with a learned potential, and not DFT (114 atoms): 15 s on one shared H100.", "rev-vdW-DF2 relaxation of a slab, 6 runs (108 to 114 atoms): 33 to 483 s each on 16 vCPUs (AMD EPYC).", "rev-vdW-DF2 single point on a slab, with a search for lower electronic states, 3 runs (108 to 114 atoms): 26 to 459 s each on 16 vCPUs (AMD EPYC).", "r²SCAN+rVV10 single point on a slab, with a search for lower electronic states, 2 runs (108 to 114 atoms): 128 to 236 s each on 16 vCPUs (AMD EPYC).", "optB88-vdW single point on a slab, with a search for lower electronic states, 2 runs (108 to 114 atoms): 47 to 87 s each on 16 vCPUs (AMD EPYC).", "RPBE single point on a slab, with a search for lower electronic states, 2 runs (108 to 114 atoms): 45 to 76 s each on 16 vCPUs (AMD EPYC).", "rev-vdW-DF2 force constants of an adsorbate by finite differences in the DFT code (114 atoms): 731 s on 16 vCPUs (AMD EPYC)."]}